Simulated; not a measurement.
{"formula": "LiICl6", "space_group": "C2/m", "property": "band gap", "method": {"name": "HSE06, without phonons or spin–orbit coupling, but for the values that name the coupling", "program": "dft", "known_error": "In our tests on 150 semiconductors to which it gave 1 to 4 eV, HSE06 missed the measured gap by 0.3 eV on average, and was up to about 1 eV too narrow in ionic ones."}, "notes": ["HSE06's band edges were sought on its k-mesh, at points where the ground state's bands lie at or near their edges, and where its own levels pointed to a narrower gap. So a place that symmetry doesn't fix is usually taken from those bands, and is only rough.", "The change that spin–orbit coupling makes to the gap is from HSE06 made self-consistent with it.", "In our tests on 16 gaps under 4 eV, HSE06 with the coupling was 0.2 eV narrower than measured on average, and it can be 1 eV narrower in an ionic crystal.", "Coordinates of k are in the reciprocal axes of the conventional cell."], "caution": "The crystal's structure or ground state is in some doubt; see the notes after the results.", "structure": {"cell": {"a": 6.364, "b": 10.777, "c": 7.2, "beta": 124.8}, "sites": [["Li", "2a", 0, 0, 0], ["I", "2c", 0, 0, 0.5], ["Cl", "4i", 0.472, 0, 0.7346], ["Cl", "8j", 0.0046, 0.1606, 0.7543]], "relaxed_in": "r²SCAN+rVV10", "starting_structure": "a calculated one from the Alexandria database"}, "values": {"band_gap_eV": 2.75, "gap_type": "indirect", "valence_top_at": "near k = (0.23, 0, −0.48)", "conduction_bottom_at": "zone-boundary point k = (0.5, 0.5, 0)", "least_direct_gap_eV": 3.07, "least_direct_gap_at": "zone-boundary point k = (0, 0, 0.5)", "band_gap_with_spin_orbit_eV": 2.58, "least_direct_gap_with_spin_orbit_eV": 2.76}, "ground_state": {"method": "r²SCAN+rVV10", "program": "dft", "energy_above_hull_meV_per_atom": 46, "band_gap_eV": 2.27, "band_gap_with_spin_orbit_eV": 2.12, "magnetic_order": "none"}, "notes_on_the_results": {"notes": ["The remaining notes are on the crystal's structure and ground state.", "The crystal's relaxation moved far from the starting structure."]}, "run_times": {"this_property": ["HSE06 single point with band energies, 2 runs (8 atoms): 11 s (3×3×3 k-mesh, bands at 3 k-points) and 13 s (60 k-points, bands at 6 k-points) on 16 vCPUs (Intel Xeon).", "HSE06+SOC single point with band energies (8 atoms, 3×3×3 k-mesh, bands at 3 k-points): 81 s on 16 vCPUs (Intel Xeon).", "Together these used 28 vCPU-minutes."]}}